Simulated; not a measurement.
{"formula": "Sr3Sc2O6", "space_group": "I4/mmm", "property": "point defect", "of": {"defect": "O vacancy", "site": ["O", "8g", 0, 0.5, 0.0826]}, "method": {"name": "DD-RSH-CAM supercell at one k-point, with the atoms held where r²SCAN left them after a search in PBEsol, and corrected for its size", "program": "VASP 6.6.1, with our DFT code for the band gap and the permittivities, and pydefect 0.10.1 for the correction", "known_error": "Seven anion vacancies' levels were 0.2 eV from measured ones on average."}, "notes": ["In our tests on nine oxides of Zn, Cd or main-group metals, DD-RSH-CAM's gap was always wider than the measured one, by 0.7 eV on average. So this gap may be too wide, and levels may lie nearer one edge or both than is given.", "The remaining notes are on the crystal's structure and ground state.", "The gap in r²SCAN is typically 20 to 30% too narrow, by our tests."], "caution": "Some of these results are doubtful; see the notes after them.", "structure": {"cell": {"a": 4.056, "c": 20.066}, "sites": [["Sr", "2a", 0, 0, 0], ["Sr", "4e", 0, 0, 0.1811], ["Sc", "4e", 0, 0, 0.3986], ["O", "4e", 0, 0, 0.3013], ["O", "8g", 0, 0.5, 0.0826]], "relaxed_in": "r²SCAN", "starting_structure": "a calculated one, made by putting other elements into a structure from the Materials Project or the Crystallography Open Database and relaxing it with the learned potential PET-OMat"}, "values": {"host_band_gap_eV": 5.51, "stable_charges": [2, 1, 0], "further_charges_may_be_stable": true, "transition_levels": [{"charges": "+2/+1", "above_valence_band_eV": 3.88, "below_conduction_band_eV": 1.64}, {"charges": "+1/0", "above_valence_band_eV": 4.51, "below_conduction_band_eV": 1.01}]}, "ground_state": {"method": "r²SCAN", "program": "our DFT code", "energy_above_hull_meV_per_atom": 35, "magnetic_order": "none"}, "notes_on_the_results": {"notes": ["Charges from +2 to 0 were calculated, in a supercell of 99 atoms whose images lie 12.2 Å apart. There, at one mean-value k-point, away from Γ, VASP relaxed eight defect structures with PBEsol, and then, with r²SCAN, the best at each charge that the defect held. A relaxation stops, often at its first step in the second functional, once it is predicted to gain under 4 meV more in the first or 8 meV in the second, and that gain is counted. One that runs out of steps may have up to 50 meV left. The size correction (after Kumagai and Oba) uses a static permittivity of 14 to 30 by axis. Of two sites it is on the one that is lowest at a charge of +2, by 0.56 eV in PBEsol. Its other charges were started only there, and on another site its levels may differ.", "VASP then ran DD-RSH-CAM on three of the defect's structures and on the perfect cell, with the atoms held. Those are the states that were stable in r²SCAN or might become so, and the hybrid hasn't tested any other charge. The valence-band top is the perfect cell's highest level, moved by r²SCAN's step from its k-point to the true top, and the gap of 5.5 eV is DD-RSH-CAM's by our DFT code. DD-RSH-CAM's share of exact exchange falls from 100% at short range to 27% at long range, which is the inverse of the crystal's electronic permittivity, and is half way between at 0.3 Å.", "As the Fermi level rises through the gap, the defect's charge seems to go from +2 to +1, then 0. (+2/+1) lies 3.88 eV above the valence-band top and 1.64 eV below the conduction-band bottom. (+1/0) lies 4.51 eV above the valence-band top and 1.01 eV below the conduction-band bottom. No negative state was found to be stable in the gap.", "Counting from the valence-band top, the study from r²SCAN's energies, in HSE06's gap of 4.0 eV, has (+2/+1) at 2.88 eV; (+1/0) at 3.65 eV. That puts (+2/+1) 1.17 eV and (+1/0) 0.39 eV below HSE06's conduction-band bottom.", "At a charge of +2, its 2 nearest Sc (at first 2.06 Å away) move about 0.1 Å outwards. At a charge of +1, with one unpaired electron and 50% of the atoms' spin on two Sc, its 2 nearest Sc (at first 2.06 Å away) move by under 0.05 Å on average. At a charge of 0, its 2 nearest Sc (at first 2.06 Å away) move about 0.1 Å outwards.", "No run was made at a negative charge, since the search stops where PBEsol shows no level of the defect's own for more electrons, so such a state isn't ruled out.", "The study in r²SCAN has these doubts, which the hybrid hasn't tested. A separate search, for the crystal's neutral vacancies, which our DFT code relaxed from a learned potential's guesses, found this defect lower, with a formation energy at the valence-band top of 0.24 eV at a charge of 0, though perhaps on another site. So a stable charge or a level may be missing or wrong here."]}, "run_times": {"this_property": ["Our DFT code, r²SCAN DFPT permittivity and Born charges with their ground state (11 atoms, 64 k-points, further k-points of its own for the field's response): 16 s on 4 vCPUs (AMD EPYC).", "Our DFT code, RPA@r²SCAN dielectric matrix at one q-point with its ground state (11 atoms, 9 k-points, 689 empty bands, 150 eV screening cutoff): 10 s on 16 vCPUs (AMD EPYC).", "Our DFT code, DD-RSH-CAM single point (11 atoms, 49 k-points): 17 s on 16 vCPUs (AMD EPYC).", "Our DFT code, DD-RSH-CAM's screened stand-in single point with band energies (11 atoms, 49 k-points, bands at 2 k-points): 41 s on 16 vCPUs (AMD EPYC).", "Our DFT code, r²SCAN single point (11 atoms, 64 k-points): 7 s on 4 vCPUs (AMD EPYC).", "Our DFT code, HSE06 single point with band energies (11 atoms, 49 k-points, bands at 2 k-points): 30 s on 16 vCPUs (AMD EPYC).", "Our DFT code, r²SCAN single point with band energies (11 atoms, 147 k-points, bands at 4 k-points): 10 s on 4 vCPUs (AMD EPYC).", "Our DFT code, r²SCAN DFPT Γ-point phonons, permittivity and Born charges with their ground state (11 atoms, 64 k-points, further k-points of its own for the field's response): 15 s on 16 vCPUs (AMD EPYC).", "pydefect, finite-size charge corrections, 9 runs: 2 to 4 s each on 4 vCPUs, summing to 24 s.", "Its runs, timed or not, include those on the perfect crystal, and the semilocal search for the defect's structures."]}}